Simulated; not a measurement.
{"formula": "LiRu3O8", "space_group": "P2_1/c", "property": "refractive index and optical absorption", "method": {"name": "r²SCAN by independent particles, moved to HSE06's gap, without excitons, local fields, phonons or spin–orbit coupling", "program": "dft", "known_error": "We have no test on magnets, and in our tests on 54 other crystals with direct gaps over 1.2 eV, it missed the refractive index measured below the gap by 3% on average."}, "notes": ["The onsets share the error of HSE06's gap. In our one test on a magnet of a 4d or 5d metal HSE06's gap was about 2 eV wider than the measured one, and in 44 magnetic insulators of 3d metals it missed by 0.7 eV on average.", "The remaining notes are on the crystal's structure and ground state.", "r²SCAN can choose the wrong magnetic order, or give one to a crystal that really has none."], "caution": "Some of these results are doubtful; see the notes after them.", "structure": {"cell": {"a": 5.505, "b": 4.58, "c": 10.088, "beta": 95.94}, "sites": [["Li", "2a", 0, 0, 0], ["Ru", "2d", 0.5, 0, 0.5], ["Ru", "4e", 0.2383, 0.0056, 0.7554], ["O", "4e", 0.0104, 0.2107, 0.1797], ["O", "4e", 0.2391, 0.6733, 0.0833], ["O", "4e", 0.2854, 0.2109, 0.9166], ["O", "4e", 0.487, 0.7087, 0.8293]], "relaxed_in": "r²SCAN", "starting_structure": "a guess, made by putting other elements into another crystal's structure, and relaxing or resizing it with learned potentials"}, "values": {"refractive_index_at_long_wavelengths": 3.61, "electronic_permittivity": 13.0, "refractive_index_at_589_nm": 4.95, "refractive_index_at_589_nm_by_polarisation": {"along b": 4.89, "at 37° from a": 4.64, "at 31° from c": 5.32}, "birefringence_at_long_wavelengths": 0.551, "birefringence_at_589_nm": 0.674, "abbe_number": null, "onset_of_direct_absorption_at_1_per_μm_eV": 1.56, "onset_above_band_gap_eV": 0.14, "onset_of_direct_absorption_at_10_per_μm_eV": 1.74, "direct_absorption_at_589_nm_per_μm": 36, "efficiency_of_an_ideal_solar_cell_0.5_μm_thick_by_direct_absorption_percent": 27.6}, "ground_state": {"method": "r²SCAN", "program": "dft", "energy_above_hull_meV_per_atom": 0, "magnetic_order": "antiferromagnetic"}, "notes_on_the_results": {"notes": ["Every transition is moved up by 1.19 eV, which makes the least direct gap 1.56 eV, as in HSE06. The band gap in HSE06 is 1.42 eV, and without phonons nothing is absorbed between the two.", "The transition across r²SCAN's least direct gap is weak: its Kane energy 2|p|²/m is 0.02 eV, as a mean over polarisations. The first transition at that point whose mean Kane energy is 1 eV or more lies 2.95 eV higher.", "The polarisations' onsets lie close together: their spread, from where one reaches 1 per μm to where all do, is 0.02 eV.", "Up to 9 eV, the mean ε₂, smoothed by 0.1 eV, has peaks of 21 at 2.5 eV and 7.6 at 7.9 eV.", "Light of 589 nm lies above the direct gap, so the index there is the real part of a complex one, which we haven't tested and which can change fast with the wavelength. The mean index doesn't rise from 656 nm to 486, where it is 4.96 and 3.90, so it has no Abbe number.", "Sunlight (AM1.5G) offers 32.1 mA/cm² above the band gap of 1.42 eV, of which a film 500 nm thick on a mirror, with no reflection at its front, absorbs 26.8 by direct transitions. With only the radiative loss of a perfect absorber with that gap, a film's efficiency would be 27.6%. That is as uncertain as the absorption near the edge.", "The shift exceeds the gap that it corrects, so the strength of the absorption near the edge is uncertain. Where that absorption is strong, the index is uncertain too, even at long wavelengths. In a magnet one shift for all transitions is crude, and those within an ion's own shell, which colour many such crystals, are missing.", "HSE06 can hold up moments and open a false gap in a compound of a 4d or 5d metal that is really a metal, as many ruthenates and molybdates are.", "The remaining notes are on the crystal's structure and ground state.", "Without a U, the gap in r²SCAN of a compound with moments on an open d shell can be several times too narrow.", "The ground state leaves out spin–orbit coupling, which is strong on Ru, and can change or remove the moments, and with them the order and any gap."]}, "run_times": {"this_property": ["HSE06 single point with band energies (48 atoms, 18 k-points, bands at 12 k-points, spin-polarised): 4.0 min on 32 vCPUs (Intel Xeon).", "r²SCAN single point with independent-particle optics (48 atoms, 84 k-points, 42-point k-mesh for the optics, 378 bands, k·p interpolation between the k-points, spin-polarised): 7.0 min on 16 vCPUs (Intel Xeon).", "r²SCAN single point with independent-particle optics (48 atoms, 84 k-points, 1 k-point for the optics, 114 empty bands, spin-polarised): 2.5 min on 16 vCPUs (Intel Xeon).", "Together these used 4.6 vCPU-hours."]}}